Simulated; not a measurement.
{"formula": "LaPTe", "space_group": "P2_1/m", "property": "orbital make-up of the electronic states", "method": {"name": "r²SCAN+rVV10, with Löwdin's projections of the states", "program": "our DFT code", "known_error": "In our tests on 61 crystals, our DFT code and VASP agreed within 0.05 eV on a centre and 1 point on a share nine times in ten, but another choice of orbitals often changes a share by 10 to 60% of itself, and typically moves a centre by 0.1 eV, or by 0.3 for an early metal's d and 0.7 for a metal's p."}, "notes": ["Our DFT code projects the states on free atoms' orbitals, made orthogonal by Löwdin's method, and our own script averages over energy, so counts and shares are approximate.", "A shell's centre is the mean energy of the middle 80% of its filled states, over all its element's atoms, and its marks are the means around their 10% and 90% points. Its count includes its share of the bonds, so a formally empty shell has one too.", "Energies are from the Fermi level, and states are counted down to −12 eV, or −17 for La 5d, P 3p, Te 5s and Te 5p. A shell may have gaps between its marks, so its centre is a mean and needn't be a level. Weight in a distant band can pull a mark far out, and the centre too.", "Densities of states are of both spins, and are converged to about 5%, except beside narrow peaks and in dips. Those at the Fermi level are averaged over about 0.1 eV, so beside a steep edge they take in its tail.", "The rest of the states lies in shells that aren't named, such as most elements' outer s, or in no orbital, as between the atoms. Most metals' empty p shells aren't projected on, so their neighbours' counts and shares take in part of that weight.", "The d shell of La is wide enough to take in part of the neighbours' states, so its weight in the filled states and at the Fermi level can be too high.", "The f shell of La is empty in the free atom, so its count is mixed in from other states, and its weight in the filled states and at the Fermi level depends much on the projection.", "These states are calculated without spin–orbit coupling, which would split Te 5p."], "caution": "The crystal's structure or ground state is in some doubt; see the notes after the results.", "values": {"filled_shells": {"La 5d": {"electrons_per_atom": 2.1, "centre_eV": -2.75, "lower_mark_eV": null, "upper_mark_eV": -0.7}, "La 4f": {"electrons_per_atom": 0.2, "centre_eV": -1.37, "lower_mark_eV": -4.9, "upper_mark_eV": -0.3}, "P 3p": {"electrons_per_atom": 3.5, "centre_eV": -2.79, "lower_mark_eV": -7.3, "upper_mark_eV": -0.7}, "Te 5s": {"electrons_per_atom": 1.7, "centre_eV": -10.29, "lower_mark_eV": -11.0, "upper_mark_eV": -9.5}, "Te 5p": {"electrons_per_atom": 4.4, "centre_eV": -1.93, "lower_mark_eV": -3.6, "upper_mark_eV": -0.6}}, "states_at_the_fermi_level_per_eV_per_atom": 0.26, "mean_states_per_eV_per_atom_in_ranges_from_the_fermi_level": {"−1.5 to 0 eV": 0.86, "−0.3 to 0 eV": 0.42, "0 to 0.3 eV": 0.17, "0 to 1.5 eV": 0.15}, "shares_at_the_fermi_level_percent": {"Te 5p": 44, "P 3p": 30, "La 5d": 13, "La 4f": 7, "Te 5s": 1, "the rest": 6}, "states_at_the_fermi_level_per_eV_per_atom_of_its_element": {"La 5d": 0.1, "La 4f": 0.054, "P 3p": 0.24, "Te 5s": 0.004, "Te 5p": 0.34}}, "structure": {"cell": {"a": 4.405, "b": 4.069, "c": 9.192, "beta": 94.19}, "sites": [["La", "2e", 0.2157, 0.25, 0.2479], ["P", "2e", 0.645, 0.25, 0.014], ["Te", "2e", 0.2623, 0.25, 0.627]], "relaxed_in": "r²SCAN+rVV10", "starting_structure": "a calculated one from the Alexandria database"}, "ground_state": {"method": "r²SCAN+rVV10", "program": "our DFT code", "energy_above_hull_meV_per_atom": 83, "magnetic_order": "none"}, "notes_on_the_results": {"notes": ["Part of La 5d lies far down, among the s bands, which pull its lower mark down to −9.7 eV, so that isn't given as a value.", "Within 1.5 eV of the Fermi level the density of states, per eV and atom and averaged over about 0.1 eV, is highest (1.37) at −1.40 eV. It stays above half of that from −2.03 to −0.63 eV, which reaches beyond those 1.5 eV. Within 1.5 eV of the Fermi level it is lowest (0.084) at +0.95 eV.", "The remaining notes are on the crystal's structure and ground state.", "Another structure of this formula, one built by analogy with a form of LaPS, in space group Pnma, lies 68 meV per atom below the crystal."]}, "run_times": {"this_property": ["Our DFT code, r²SCAN+rVV10 single point with density of states (6 atoms, 288 k-points, 1,680-point k-mesh for the density of states): 30 s on 16 vCPUs (Intel Xeon)."]}}